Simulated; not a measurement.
{"formula": "Cs3Rb2CuSb2", "space_group": "R-3m", "property": "electric field gradients and quadrupole couplings", "method": {"name": "r²SCAN+rVV10", "program": "dft", "known_error": "In our tests on 74 crystals, 83 quadrupole couplings of various elements lay typically 10% from the measured ones, and within 25% four times in five, though small ones can be far off."}, "notes": ["The gradients are for atoms at rest. Vzz is the tensor's principal value of largest size. A coupling is the size of eQVzz/h, for the isotope's tabulated quadrupole moment Q (Stone, IAEA, INDC(NDS)-0833, 2021). A site's number counts its element's sites in the structure's order.", "Spin–orbit coupling is left out, which can move the gradients at and beside Sb. In our tests it moved some heavy elements' by next to nothing, and Bi's in Bi₂Se₃ by over half.", "The remaining notes are on the crystal's structure and ground state.", "Without spin–orbit coupling, a narrow gap in r²SCAN+rVV10 of a compound of Sb, Te, Hg or Tl can be too wide as well as too narrow."], "values": {"sites": {"Cs1": {"Vzz_1e21_V_per_m2": -1.11, "asymmetry": 0.0, "isotope": "133Cs", "quadrupole_coupling_size_MHz": 0.092, "highest_NQR_line_MHz": 0.02}, "Cs2": {"Vzz_1e21_V_per_m2": 3.29, "asymmetry": 0.0, "isotope": "133Cs", "quadrupole_coupling_size_MHz": 0.273, "highest_NQR_line_MHz": 0.059}, "Rb": {"Vzz_1e21_V_per_m2": 4.45, "asymmetry": 0.0, "isotope": "87Rb", "quadrupole_coupling_size_MHz": 14.4, "highest_NQR_line_MHz": 7.18}, "Cu": {"Vzz_1e21_V_per_m2": -7.81, "asymmetry": 0.0, "Vzz_axis": "along c (towards a neighbouring Sb)", "isotope": "63Cu", "quadrupole_coupling_size_MHz": 41.5, "highest_NQR_line_MHz": 20.8}, "Sb": {"Vzz_1e21_V_per_m2": -0.61, "asymmetry": 0.0, "isotope": "121Sb", "quadrupole_coupling_size_MHz": 8.05, "highest_NQR_line_MHz": 2.41}}}, "structure": {"cell": {"a": 6.281, "c": 29.402}, "sites": [["Cs", "3a", 0, 0, 0], ["Cs", "6c", 0, 0, 0.284], ["Rb", "6c", 0, 0, 0.1402], ["Cu", "3b", 0, 0, 0.5], ["Sb", "6c", 0, 0, 0.4161]], "relaxed_in": "r²SCAN+rVV10", "starting_structure": "a calculated one from the Open Quantum Materials Database"}, "ground_state": {"method": "r²SCAN+rVV10", "program": "dft", "energy_above_hull_meV_per_atom": 38, "magnetic_order": "none"}, "notes_on_the_results": {"notes": ["By Löwdin's projections, Cu's d orbitals hold 9.84 electrons, and dxy + dx²−y² − (dxz + dyz)/2 − dz² is +0.11, with z along the axis of Vzz. These counts move charge from anions to cations, so they compare only between sites with like neighbours, and to about 0.03 electron. A positive imbalance makes Vzz more positive, but uneven p orbitals, which aren't counted, often outweigh it.", "The remaining notes are on the crystal's structure and ground state.", "The crystal lies 38 meV per atom above another structure of this formula, one from OQMD in space group R-3m too but with its atoms arranged differently."]}, "run_times": {"this_property": ["r²SCAN+rVV10 single point with electric field gradients (8 atoms, 108 k-points): 28 s on 4 vCPUs (Intel Xeon).", "r²SCAN+rVV10 single point (8 atoms, 108 k-points): 32 s on 4 vCPUs (Intel Xeon).", "Together these used 4.0 vCPU-minutes."]}}